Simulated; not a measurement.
{"formula": "Ag2VO3F", "space_group": "P2_1/c", "property": "Bader charges", "method": {"name": "r²SCAN, with Bader's analysis of the density", "program": "our DFT code", "known_error": "In our tests on over 100 crystals, our DFT code's and VASP's mean charges of an element differed by 0.01 e in the median, and by about 0.3 e at most, in perchlorates, where our DFT code's match a calculation with all the electrons."}, "notes": ["Sites are numbered by element in the order of the structure's list, and are given only where an element's atoms differ by 0.05 e or more.", "A Bader charge is not an oxidation state: in a salt it's usually smaller, and in an alloy it also counts how the atoms share the space.", "Our own script averages the atoms' charges, and gives any maximum of the density on a bond between two like atoms of a non-metal or metalloid to those atoms.", "The remaining notes are on the crystal's structure and ground state.", "r²SCAN puts Cu's and Ag's filled d levels too high, so such a compound's gap is typically 0.8 to 1.5 eV too narrow, and can close."], "values": {"mean_charges_e": {"Ag": 0.76, "V": 2.29, "O": -1.02, "F": -0.76}, "charges_of_unlike_sites_e": {"Ag1": 0.81, "Ag2": 0.71, "Ag3": 0.79, "Ag4": 0.73, "V1": 2.25, "V2": 2.33, "O1": -1.02, "O2": -0.93, "O3": -1.08, "O4": -1.03, "O5": -1.08, "O6": -0.95}, "mean_basin_volumes_Å3": {"Ag": 17.5, "V": 6.9, "O": 12.5, "F": 11.5}}, "structure": {"cell": {"a": 5.614, "b": 10.415, "c": 13.689, "beta": 114.56}, "sites": [["Ag", "4e", 0.0808, 0.2456, 0.2741], ["Ag", "4e", 0.1647, 0.5259, 0.4092], ["Ag", "4e", 0.1768, 0.5486, 0.9343], ["Ag", "4e", 0.2622, 0.6991, 0.5859], ["V", "4e", 0.3878, 0.235, 0.0858], ["V", "4e", 0.4321, 0.5167, 0.2144], ["O", "4e", 0.1743, 0.1705, 0.9676], ["O", "4e", 0.1564, 0.6027, 0.1653], ["O", "4e", 0.3008, 0.107, 0.5948], ["O", "4e", 0.298, 0.7238, 0.4037], ["O", "4e", 0.3586, 0.1496, 0.1895], ["O", "4e", 0.3916, 0.0785, 0.8052], ["F", "4e", 0.2125, 0.5606, 0.7539], ["F", "4e", 0.4571, 0.1115, 0.3958]], "relaxed_in": "r²SCAN", "starting_structure": "a measured one from the Crystallography Open Database"}, "ground_state": {"method": "r²SCAN", "program": "our DFT code", "energy_above_hull_meV_per_atom": 0, "magnetic_order": "none"}, "run_times": {"this_property": ["Our DFT code, r²SCAN single point with Bader charges (56 atoms, 60 k-points): 55 s on 16 vCPUs (AMD EPYC)."]}}